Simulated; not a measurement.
{"formula": "CaGa2Br4", "space_group": "C2/m", "property": "band gap", "method": {"name": "HSE06, without phonons or spin–orbit coupling, but for the values that name the coupling", "program": "dft", "known_error": "In our tests on 31 oxides and halides of Zn, Cd, Ga, In, Ge, Sn or Sb, HSE06's gap was nearly always narrower than the measured one, by 0.55 eV on average."}, "notes": ["Coordinates of k are in the reciprocal axes of the conventional cell."], "caution": "The crystal's structure or ground state is in some doubt; see the notes after the results.", "structure": {"cell": {"a": 12.134, "b": 4.252, "c": 9.62, "beta": 123.83}, "sites": [["Ca", "2a", 0, 0, 0], ["Ga", "4i", 0.3506, 0, 0.3991], ["Br", "4i", 0.0912, 0, 0.3532], ["Br", "4i", 0.3094, 0, -0.1051]], "relaxed_in": "r²SCAN+rVV10", "starting_structure": "a calculated one from the Alexandria database"}, "values": {"band_gap_eV": 2.87, "gap_type": "direct", "valence_top_at": "zone-boundary point k = (1, 0, 0)", "conduction_bottom_at": "zone-boundary point k = (1, 0, 0)", "least_direct_gap_eV": 2.87, "band_gap_with_spin_orbit_eV": 2.85}, "ground_state": {"method": "r²SCAN+rVV10", "program": "dft", "energy_above_hull_meV_per_atom": 103, "band_gap_eV": 2.42, "magnetic_order": "none"}, "notes_on_the_results": {"notes": ["The gap with spin–orbit coupling is HSE06's, less the 0.02 eV that the coupling takes from the gap in r²SCAN on this structure.", "The remaining notes are on the crystal's structure and ground state.", "The crystal's relaxation moved far from the starting structure."]}, "run_times": {"this_property": ["HSE06 single point with band energies (7 atoms, 60 k-points, bands at 2 k-points): 18 s on 16 vCPUs (Intel Xeon).", "r²SCAN single point, 2 runs (7 atoms): 7 s (48 k-points) and 15 s (200 k-points) on 4 vCPUs (Intel Xeon).", "r²SCAN single point with band energies, 2 runs (7 atoms, 48 k-points): 11 s (bands at 21 k-points) and 15 s (bands at 105 k-points) on 4 vCPUs (Intel Xeon).", "r²SCAN+SOC single point with band energies (7 atoms, 48 k-points, with a search for the band edges over many further k-points): 11 s on 16 vCPUs (Intel Xeon).", "Together these used 11 vCPU-minutes.", "Of these, the runs added for a study of the band edges with spin–orbit coupling (methods run: r²SCAN, r²SCAN+SOC) used 6.1 vCPU-minutes.", "A calculation may also rest on runs that weren't added for it."]}}